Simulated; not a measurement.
{"property": "capture of carriers at a defect's level", "host": "silicon", "formula": "Si", "space_group": "Fd-3m", "defect": "Au on a site of Si next to an interstitial Si", "symbol": "Au_Si–Si_i", "level": "(+1/0)", "series": ["Capture at the levels of Au_Si–Si_i in silicon", "Capture at the (+1/0) level of Au_Si in silicon, alone and with a neighbouring defect", "Capture at the (+1/0) level of Si_i in silicon, alone and with a neighbouring defect"], "method": "Every value is calculated by DFT, and not measured, in our plane-wave PAW DFT code. Each is under its method's name: the screened hybrid HSE06; DD-r²SCAN, which is r²SCAN with a share of 1/ε∞ = 0.089 of unscreened exact exchange; the middle-range hybrid HISS; or plain r²SCAN, whose gap is too narrow. The cell has 216 sites, on r²SCAN's lattice, with a shifted 2×2×2 k-mesh and smooth cutoffs centred on 330 eV (HSE06 and HISS) and 420 eV (DD-r²SCAN and r²SCAN). Each charge's start came from a search of many sites, shapes and spins in r²SCAN and HSE06, on an earlier build. HSE06 relaxed those starts. To find two states that a downhill path joins, one charge's structure is then given the other charge and relaxed. Each method relaxed both states at those spins, and followed each along the line through the minima, with closed shells kept unpolarised. Lower electronic states were searched for at both minima's structures, and not at the other points. The points take a looser SCF tolerance than the default, which moved a test's energy by under 0.2 meV. Where the carrier leaves its orbital on the defect, the difference of the two curves is extended as a straight line. Levels have Kumagai and Oba's correction (Phys. Rev. B 89, 195205), and count from that method's own band edges. Cross-sections follow Alkauskas, Yan and Van de Walle (Phys. Rev. B 90, 075202), on each method's anharmonic curves. All take HSE06's electron–phonon coupling with the bands within 26 meV of the edge, uncorrected for the cell's charge, and a point charge's Sommerfeld factor at HSE06's harmonic mean mass. That analysis is by our own code. There is no spin–orbit coupling, dispersion term, vibrational entropy or narrowing of the gap by vibrations.", "lab_check": {"result": "This kind missed most of the marks that were set before it was compared with measurements. Only its levels passed. The figures are HSE06's, mostly for Si, Ge and GaN, and no gate oxide or silicon nitride was checked.", "levels": "Passed in HSE06 and DD-r²SCAN, and missed in the other two. 55 of 57 were found, and missed by 0.13 eV on average (10% of the gap), and by up to 0.67. DD-r²SCAN's missed by 0.13, HISS's by 0.18 and r²SCAN's by 0.28. Differences within a host missed by 0.14 eV, which is 90% of their mean size, though those over 0.2 eV had the right sign in 93% of pairs. The only three in oxides (Ga₂O₃ and ZnO) were all about 0.4 eV too shallow (34 to 71% of their depth). HSE06's gaps of GaN and AlN are 8% too narrow, and the other hybrids' 5 to 16% too wide. Oxides' gaps may be further off.", "relaxation_energies": "Missed. 20 were too large by 0.17 eV on average (53% of the measured mean), as an offset and not a factor, and the other hybrids' were larger still. In GaN about 0.07 eV of that comes from how the measured ones are defined. Changes within a host were good to 28%, and those over 0.1 eV had the right sign in 96% of pairs. Ten phonon energies were 37% too low, largely as they leave out the ions beyond the cell.", "light": "Missed. All 16 energies were too low, by 0.45 eV on average (17%; DD-r²SCAN's missed by 12% and HISS's by 11%) and by up to 1.3 in ZnO, though changes over 0.2 eV within a host all had the right sign. Ten widths in GaN were within 11% on average, but their order was unreliable.", "cross_sections": "Missed badly. 30 of 44 got a value. The 16 that release under three times their relaxation energy were off by a median factor of 10, and by up to 10⁵. The other 14 were off by a median factor of about 6,000, and by up to 10¹⁰ or more, nearly all too low, as were all 7 at attractive centres.", "barriers": "Missed. The cross-sections' own had a value for only 11, which missed by 0.02 eV on average, or as much as their size. Of the 16 classical barriers on the curves, 8 were under 0.1 eV, and the rest were 0.12 to 2.3 eV. So a high barrier or a small cross-section here doesn't show that the real capture is slow."}, "known_error": "A random sample, of 69 levels of 25 defects, was repeated in HSE06 in a cell about twice as large, at one k-point. In gaps over 2 eV the levels moved by 0.3% of the gap on average, the relaxation energies by 1.5% of their mean and the barriers by 5% of theirs. In narrower gaps those were 1.3%, 7% and 27%, the last mostly in a few cases. Cross-sections typically moved under twofold, but at worst by over 10⁵ (in Ge). By the later, fuller set of those repeats, about one in nine distances between the minima, and one in seven Huang–Rhys factors, moved by 10% or more. Searching 26 crossings in all coordinates changed their barriers by about 20% of their mean, and lowered 5 by over 0.1 eV. In a small cell, VASP's HSE06 repeated 172 sums of the two relaxation energies to 0.3% of their mean in the wider gaps, and to 0.5% in the narrower. In one more it ended in another electronic state, and was 55% higher. A barrier that rests on an extended curve is rough. Searching 61 defects again, with three times the random moves, found a lower state at 7 of their 183 stable charges (4%).", "definitions": "Q is the mass-weighted distance along the straight line from the higher charge's minimum (x = 0) to the lower's (x = 1). A charge's relaxation energy is its energy at the other's structure above its own minimum. Its phonon energy is from the cell's curvature along Q about that minimum, and its Huang–Rhys factor counts the phonons in its relaxation. A barrier on the curves is the least classical energy at which the two states meet, with the carrier at its band's edge. Tunnelling or a crossing off the line can make a real activation energy far lower, and a repulsive centre's field adds to it. Marcus's is (released − λ)²/4λ, for the mean relaxation energy λ, where the two are within twofold. A capture is inverted if it releases more than the final charge's relaxation energy. Light's energies are vertical ones, between the level and that band's edge. They're given where they lie in the gap and both charges keep the carrier on the defect, and don't show that it glows. A width is at half height, for a Gaussian. It takes one vibration along the line for all those in the cell, and so is narrower than they would give wherever soft and stiff ones both take part. A cross-section is for direct capture by many phonons alone, into one final structure, and is the coefficient over √(3kT/m), with the density-of-states mass. It leaves out capture through excited or hydrogen-like states, other vibrations, Auger capture and light, so a real one can be far larger. The carrier is taken to be in its band, though many oxides trap holes by themselves. A host's atom between the sites, with an empty site beside it, has sometimes just swung aside by about 1 Å, with its bonds whole. A small v is a vacancy.", "notes_with_values_in_HSE06_unless_they_name_another_method": ["Some of these results are doubtful; see the notes after them."], "band_gap_eV": {"HSE06": 1.14, "DD-r²SCAN": 1.15, "HISS": 1.42, "r²SCAN": 0.77}, "level_above_valence_band_eV": {"HSE06": 0.96, "DD-r²SCAN": 0.95, "HISS": 1.26, "r²SCAN": 0.66}, "distance_between_the_minima_u½Å": {"HSE06": 16.42, "DD-r²SCAN": 16.39, "HISS": 16.4, "r²SCAN": 16.41}, "longest_move_of_an_atom_Å": {"HSE06": 1.14, "DD-r²SCAN": 1.14, "HISS": 1.14, "r²SCAN": 1.14}, "states": [{"charge": 1, "net_spin_μB": 0, "structure_in_HSE06": "One Au lies between the sites, with 6 Si at 2.45 Å.", "relaxation_energy_eV": {"HSE06": 0.12, "DD-r²SCAN": 0.19, "HISS": 0.16, "r²SCAN": 0.18}, "phonon_energy_meV": {"HSE06": 6, "DD-r²SCAN": 6, "HISS": 6, "r²SCAN": 6}, "Huang_Rhys_factor": {"HSE06": 20.0, "DD-r²SCAN": 31.0, "HISS": 27.0, "r²SCAN": 28.0}}, {"charge": 0, "net_spin_μB": 1, "structure_in_HSE06": "One Au lies between the sites, with 10 Si at 2.50 to 2.78 Å.", "relaxation_is_a_rough_one_from_an_extended_curve_in": "HSE06, DD-r²SCAN, HISS and r²SCAN", "relaxation_energy_eV": {"HSE06": 0.18, "DD-r²SCAN": 0.14, "HISS": 0.16, "r²SCAN": 0.12}, "phonon_energy_meV": {"HSE06": 8, "DD-r²SCAN": 8, "HISS": 8, "r²SCAN": 8}, "Huang_Rhys_factor": {"HSE06": 23.0, "DD-r²SCAN": 18.0, "HISS": 21.0, "r²SCAN": 15.0}}], "electron_capture": {"reaction": "Au_Si–Si_i(+1) + e⁻ → Au_Si–Si_i(0)", "centre": "attractive", "energy_released_eV": {"HSE06": 0.18, "DD-r²SCAN": 0.2, "HISS": 0.16, "r²SCAN": 0.11}, "barrier_rests_on_an_extended_curve_in": "HSE06, DD-r²SCAN, HISS and r²SCAN", "barrier_on_the_curves_eV": {"HSE06": 0.0, "DD-r²SCAN": 0.02, "HISS": 0.0, "r²SCAN": 0.0}, "Marcus's_barrier_eV": {"HSE06": 0.0, "DD-r²SCAN": 0.0, "HISS": 0.0, "r²SCAN": 0.0}, "absorbed_light_that_frees_the_carrier_eV": {"HSE06": 0.3, "DD-r²SCAN": 0.39, "HISS": 0.33, "r²SCAN": 0.29}, "no_cross_section": "No usable electron–phonon coupling was obtained."}, "hole_capture": {"reaction": "Au_Si–Si_i(0) + h⁺ → Au_Si–Si_i(+1)", "centre": "neutral", "energy_released_eV": {"HSE06": 0.96, "DD-r²SCAN": 0.95, "HISS": 1.26, "r²SCAN": 0.66}, "barrier_on_the_curves_eV": {"HSE06": "not found, as the level stops moving", "DD-r²SCAN": "not found, as the level stops moving", "HISS": "not found, as the level stops moving", "r²SCAN": "not found, as the level stops moving"}, "Marcus's_barrier_eV": {"HSE06": 1.08, "DD-r²SCAN": 0.9, "HISS": 1.86, "r²SCAN": 0.46}, "emitted_light_eV": {"HSE06": 0.84, "DD-r²SCAN": 0.75, "HISS": 1.1, "r²SCAN": 0.49}, "no_cross_section": "The curves give none."}, "agreement_between_methods": {"the_level_lies": {"in the gap's upper half": "HSE06, DD-r²SCAN, HISS and r²SCAN"}, "the_electron's_capture_is": {"inverted": "HSE06, DD-r²SCAN and HISS", "not inverted": "r²SCAN"}, "the_hole's_capture_is": {"inverted": "HSE06, DD-r²SCAN, HISS and r²SCAN"}, "range_of_λ_among_the_hybrids_as_percent_of_its_mean": 12}, "atoms_in_HSE06": {"orbital_that_takes_the_carrier": "By Löwdin's projections at x = 0.5 and one k-point, which can make like atoms differ, it has 16% on Au1 (mostly s), and 17% on the half of the atoms that is furthest from the defect.", "bonds_and_near_distances_that_change_most_Å_from_+1_to_0": ["Si7–Au1 3.493 → 2.501", "Si8–Au1 3.575 → 2.775", "Si10–Au1 3.575 → 2.776", "Si9–Au1 3.575 → 2.780", "Si2–Au1 2.449 → 2.775", "Si6–Au1 2.449 → 2.774"], "columns": "atom | place at x = 0, in Å from the defect's middle | move to x = 1, in Å | moments at x = 0 and 1, in μB", "nearest_atoms": ["Au1 | 0.00 0.00 0.00 | 0.65 -0.66 -0.66 | 0.00 0.12", "Si1 | 2.21 0.74 0.74 | -0.11 0.04 0.04 | 0.00 0.03", "Si2 | 0.74 2.21 -0.74 | -0.08 -0.10 0.08 | 0.00 0.02", "Si3 | -0.74 -2.21 0.74 | -0.04 0.11 0.04 | 0.00 0.03", "Si4 | -0.74 0.74 -2.21 | -0.04 0.04 0.11 | 0.00 0.03", "Si5 | -2.21 -0.74 -0.74 | 0.10 0.08 0.08 | 0.00 0.02", "Si6 | 0.74 -0.74 2.21 | -0.08 0.08 -0.10 | 0.00 0.02", "Si7 | 2.02 -2.02 -2.02 | 0.09 -0.08 -0.08 | 0.00 0.03", "Si8 | 0.68 -3.44 -0.68 | -0.02 0.01 0.02 | 0.00 0.02", "Si9 | 3.44 -0.68 -0.68 | -0.01 0.02 0.02 | 0.00 0.02", "Si10 | 0.68 -0.68 -3.44 | -0.02 0.02 0.01 | 0.00 0.02", "Si11 | 3.46 2.12 2.12 | 0.00 0.01 0.01 | 0.00 0.03", "Si12 | -2.12 -3.46 2.12 | -0.01 0.00 0.01 | 0.00 0.03", "Si13 | 3.39 -3.39 -3.39 | 0.07 -0.07 -0.07 | 0.00 0.03"]}, "curves_in_HSE06": {"columns": "x | Q in u½Å | the cell's energy in eV above its own minimum, of Au_Si–Si_i(+1) | of Au_Si–Si_i(0). Brackets mark a point that the curve leaves out, as one charge's electrons are changing their state there or before it, and a dash one that wasn't obtained.", "points": ["-1.05 | -17.32 | 2.324 | –", "-0.79 | -12.99 | 1.168 | –", "-0.53 | -8.66 | 0.491 | –", "-0.26 | -4.33 | 0.103 | (0.190)", "0.00 | 0.00 | 0.000 | (0.166)", "0.10 | 1.64 | 0.009 | (0.144)", "0.20 | 3.28 | 0.031 | 0.125", "0.30 | 4.93 | 0.059 | 0.108", "0.40 | 6.57 | 0.088 | 0.094", "0.50 | 8.21 | 0.116 | 0.084", "0.60 | 9.85 | 0.135 | 0.073", "0.70 | 11.50 | 0.143 | 0.058", "0.80 | 13.14 | 0.138 | 0.037", "0.90 | 14.78 | 0.124 | 0.013", "1.00 | 16.42 | 0.117 | 0.000", "1.26 | 20.75 | 0.350 | 0.229", "1.39 | 22.90 | 0.807 | 0.687", "1.51 | 24.79 | 1.582 | 1.467", "1.62 | 26.55 | 2.782 | 2.673"]}, "host_crystal": {"primitive_cell_Å": ["0.0000 2.7221 -2.7221", "-2.7221 -2.7221 0.0000", "0.0000 2.7221 2.7221"], "supercell_matrix": [[-3, -6, -3], [-3, 0, 3], [-3, 0, -3]], "nearest_image_Å": 16.3, "means_over_directions_in_HSE06": {"optical_permittivity": 11.22, "static_permittivity": 11.2}, "masses_of_one_band_and_valley_in_HSE06": {"electron": {"density_of_states": 0.32, "harmonic_mean": 0.26}, "hole": {"density_of_states": 0.57, "harmonic_mean": 0.22}}}, "notes_on_the_results": {"notes_with_values_in_HSE06_unless_they_name_another_method": ["In Au_Si–Si_i(+1), Au has left its site.", "In Au_Si–Si_i(0), Au has left its site.", "Au_Si–Si_i(0) is never the lowest charge if another defect of the same atoms counts at +1 (a negative U), by at least 0.01 eV: +1 and -1 are equal at 0.94 eV from the valence band's edge.", "In HSE06, DD-r²SCAN, HISS and r²SCAN the level stops moving along the line before it reaches the valence band. An excited state, which an extended curve may follow, or other motions could still take it there, so this doesn't show that holes are captured slowly.", "In HSE06, DD-r²SCAN, HISS and r²SCAN an atom moves by over 0.6 Å, so one straight vibration describes the change only roughly."]}, "run_times": ["HSE06 relaxation and search for lower electronic states in our DFT code, 3 runs (217 atoms): 31 to 43 s each on one H100.", "HSE06 in our DFT code: both charges' relaxations, the points of both curves, and the searches for lower electronic states (217 atoms): 522 s on one H100.", "HSE06 relaxation of the perfect supercell, and band edges in the primitive cell, in our DFT code (216 atoms): 14 s on one H100.", "HSE06 electron–phonon couplings with the band edges in our DFT code (217 atoms): 183 s on one H100.", "DD-r²SCAN in our DFT code: both charges' relaxations, the points of both curves, and the searches for lower electronic states (217 atoms): 719 s on one H100.", "DD-r²SCAN relaxation of the perfect supercell, and band edges in the primitive cell, in our DFT code (216 atoms): 18 s on one H100.", "HISS in our DFT code: both charges' relaxations, the points of both curves, and the searches for lower electronic states (217 atoms): 404 s on one H100.", "HISS relaxation of the perfect supercell, and band edges in the primitive cell, in our DFT code (216 atoms): 37 s on one H200.", "r²SCAN in our DFT code: both charges' relaxations, the points of both curves, and the searches for lower electronic states (217 atoms): 2,857 s on 32 vCPUs (AMD EPYC).", "r²SCAN relaxation of the perfect supercell, and band edges in the primitive cell, in our DFT code (216 atoms): 38 s on 32 vCPUs (AMD EPYC)."]}